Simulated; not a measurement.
{"formula": "Nd5Ni6In11", "space_group": "Cmmm", "property": "electric field gradients and quadrupole couplings", "method": {"name": "r²SCAN", "program": "our DFT code", "known_error": "In our tests on 74 crystals, 83 quadrupole couplings of various elements lay typically 10% from the measured ones, and within 25% four times in five, though small ones can be far off."}, "notes": ["The gradients are for atoms at rest. Vzz is the tensor's principal value of largest size. A coupling is the size of eQVzz/h, for the isotope's tabulated quadrupole moment Q (Stone, IAEA, INDC(NDS)-0833, 2021). A site's number counts its element's sites in the structure's order.", "Spin–orbit coupling is left out, which can move the gradients at and beside In. In our tests it moved some heavy elements' by next to nothing, and Bi's in Bi₂Se₃ by over half.", "In our tests on five metals of lanthanides with 4f in the core, each relaxed in both codes, our DFT code's and VASP's gradients at atoms other than the lanthanide and Pt differed by up to a quarter, and small ones and their asymmetries by more.", "Any hyperfine field from the 4f moments of Nd is left out.", "The remaining notes are on the crystal's structure and ground state.", "Nd is calculated as trivalent, with its 4f electrons held in the core, so their moment and levels are left out. Its PAW file is pslibrary's, regenerated with an added f projector that was set by agreement with VASP."], "caution": "Some of these results are doubtful; see the notes after them.", "values": {"sites": {"Nd1": {"Vzz_1e21_V_per_m2": null}, "Nd2": {"Vzz_1e21_V_per_m2": null}, "Ni1": {"Vzz_1e21_V_per_m2": 1.43, "asymmetry": 0.99, "isotope": "61Ni", "quadrupole_coupling_size_MHz": 5.58, "highest_NQR_line_MHz": 3.21}, "Ni2": {"Vzz_1e21_V_per_m2": 3.72, "asymmetry": 0.68, "isotope": "61Ni", "quadrupole_coupling_size_MHz": 14.6, "highest_NQR_line_MHz": 7.83}, "In1": {"Vzz_1e21_V_per_m2": 23.9, "asymmetry": 0.01, "Vzz_axis": "along b", "isotope": "115In", "quadrupole_coupling_size_MHz": 446, "highest_NQR_line_MHz": 74.3}, "In2": {"Vzz_1e21_V_per_m2": 8.88, "asymmetry": 0.47, "Vzz_axis": "along b", "isotope": "115In", "quadrupole_coupling_size_MHz": 166, "highest_NQR_line_MHz": 27.1}, "In3": {"Vzz_1e21_V_per_m2": -4.88, "asymmetry": 0.79, "Vzz_axis": "along a", "isotope": "115In", "quadrupole_coupling_size_MHz": 91.1, "highest_NQR_line_MHz": 14.4}, "In4": {"Vzz_1e21_V_per_m2": 10.4, "asymmetry": 0.84, "Vzz_axis": "along c", "isotope": "115In", "quadrupole_coupling_size_MHz": 194, "highest_NQR_line_MHz": 30.4}, "In5": {"Vzz_1e21_V_per_m2": 9.66, "asymmetry": 0.69, "Vzz_axis": "along a", "isotope": "115In", "quadrupole_coupling_size_MHz": 180, "highest_NQR_line_MHz": 28.9}}}, "structure": {"cell": {"a": 14.566, "b": 14.6, "c": 4.395}, "sites": [["Nd", "2a", 0, 0, 0], ["Nd", "8q", 0.173, 0.363, 0.5], ["Ni", "4g", 0.4073, 0, 0], ["Ni", "8q", 0.1381, 0.0831, 0.5], ["In", "2c", 0.5, 0, 0.5], ["In", "4g", 0.2253, 0, 0], ["In", "4i", 0, 0.3396, 0], ["In", "4j", 0, 0.1938, 0.5], ["In", "8p", 0.1561, 0.1914, 0]], "relaxed_in": "r²SCAN", "starting_structure": "a calculated one from the Materials Project"}, "ground_state": {"method": "r²SCAN", "program": "our DFT code", "energy_above_hull_meV_per_atom": 0, "magnetic_order_without_4f_moments": "none"}, "notes_on_the_results": {"notes": ["In 10²¹ V/m², Vzz comes out as +12.7 (asymmetry 0.99) at Nd1 and +4.23 (asymmetry 0.44) at Nd2. That isn't given as a value, since the 4f electrons are frozen as a round shell, which leaves out their own gradient.", "By Löwdin's projections, In1's p orbital along the axis of Vzz holds 0.62 electrons, and the two across it 0.89 each on average; In4's p orbital along the axis of Vzz holds 0.63 electrons, and the two across it 0.80 each on average; In5's p orbital along the axis of Vzz holds 0.68 electrons, and the two across it 0.80 each on average. These counts move charge from anions to cations, so they compare only between sites with like neighbours, and to about 0.03 electron. In our tests such counts followed large changes of a gradient, but not always those of about 10%.", "The gradient at Ni1 and Ni2 is less sure than the known error says. In our repeats of gradients over 0.3 × 10²¹ V/m² that passed our other checks, our DFT code's and VASP's sizes differed by over a quarter at 17 of 48 sites of Ni and 12 of 44 of Ir, against 4% of all others.", "At Ni1 and Ni2, a coarser mesh of k-points may change the gradient by up to a quarter, or by 0.04 × 10²¹ V/m² where it is small.", "Where the asymmetry is near 1, Vzz's sign and axis say little."]}, "run_times": {"this_property": ["Our DFT code, r²SCAN single point with electric field gradients, 2 runs (22 atoms): 35 s (192 k-points) and 48 s (400 k-points) on 16 vCPUs (AMD EPYC).", "Our DFT code, r²SCAN single point (22 atoms, 192 k-points): 42 s on 16 vCPUs (AMD EPYC).", "Together these used 33 vCPU-minutes."]}}